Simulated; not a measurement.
{"formula": "Na3MnCr2O6", "space_group": "C2/m", "property": "electric field gradients and quadrupole couplings", "method": {"name": "r²SCAN+U (U = 1.7 eV on Mn and 1 eV on Cr)", "program": "dft", "known_error": "In our tests on 74 crystals, none a known magnet or with a U, 83 quadrupole couplings lay typically 10% from the measured ones, but small ones can be far off, and in four salts with nearly degenerate d orbitals Fe's Mössbauer splittings were mostly 1.6 to 3 times too large."}, "notes": ["The gradients are for atoms at rest. Vzz is the tensor's principal value of largest size. A coupling is the size of eQVzz/h, for the isotope's tabulated quadrupole moment Q (Stone, IAEA, INDC(NDS)-0833, 2021). A site's number counts its element's sites in the structure's order.", "The remaining notes are on the crystal's structure and ground state.", "In our tests on oxides, the gap in r²SCAN with a U missed measured ones by 0.5 eV on average, and was about as often too wide as too narrow.", "r²SCAN+U can choose the wrong magnetic order, or give one to a crystal that really has none."], "caution": "Some of these results are doubtful; see the notes after them.", "values": {"sites": {"Na1": {"Vzz_1e21_V_per_m2": -1.59, "asymmetry": 0.48, "Vzz_axis": "at 32° to its shortest bond (to O)", "isotope": "23Na", "quadrupole_coupling_size_MHz": 4.01, "highest_NQR_line_MHz": 2.08}, "Na2": {"Vzz_1e21_V_per_m2": -1.21, "asymmetry": 0.31, "Vzz_axis": "at 43° to its shortest bond (to O)", "isotope": "23Na", "quadrupole_coupling_size_MHz": 3.05, "highest_NQR_line_MHz": 1.55}, "Mn": {"Vzz_1e21_V_per_m2": -5.73, "asymmetry": 0.86, "isotope": "55Mn", "quadrupole_coupling_size_MHz": 45.7, "highest_NQR_line_MHz": 12.4}, "Cr": {"Vzz_1e21_V_per_m2": 2.48, "asymmetry": 0.52, "isotope": "53Cr", "quadrupole_coupling_size_MHz": 9.01, "highest_NQR_line_MHz": 4.7}, "O1": {"Vzz_1e21_V_per_m2": -2.51, "asymmetry": 0.56, "isotope": "17O", "quadrupole_coupling_size_MHz": 1.55, "highest_NQR_line_MHz": 0.442}, "O2": {"Vzz_1e21_V_per_m2": -2.48, "asymmetry": 0.88, "isotope": "17O", "quadrupole_coupling_size_MHz": 1.54, "highest_NQR_line_MHz": 0.415}}}, "structure": {"cell": {"a": 5.276, "b": 8.844, "c": 5.616, "beta": 109.24}, "sites": [["Na", "2a", 0, 0, 0], ["Na", "4g", 0, 0.3336, 0], ["Mn", "2d", 0, 0.5, 0.5], ["Cr", "4h", 0, 0.1641, 0.5], ["O", "4i", 0.2193, 0, 0.7108], ["O", "8j", 0.2324, 0.3353, 0.6939]], "relaxed_in": "r²SCAN+U (U = 1.7 eV on Mn and 1 eV on Cr)", "starting_structure": "a calculated one from the Alexandria database"}, "ground_state": {"method": "r²SCAN+U", "program": "dft", "energy_above_hull_meV_per_atom": 22, "magnetic_order": "antiferromagnetic"}, "notes_on_the_results": {"notes": ["The gradients are those of the magnetic state, whose order, uneven filling of the orbitals or slight distortion can give a site a gradient or an asymmetry that the structure's symmetry forbids. Where it makes a site's atoms differ, the largest is given. Vzz runs from −2.48 to −2.14 at O2. An NQR line leaves out the hyperfine field of that order, which would split it.", "Where the asymmetry is near 1, Vzz's sign and axis say little.", "The remaining notes are on the crystal's structure and ground state.", "In its magnetic order, a distortion strains the crystal by up to 0.6% and shifts atoms by up to 0.02 Å, which is averaged out in the structure that is given.", "The electrons with a U may settle in several states, and this is the lowest that a search found in this cell."]}, "run_times": {"this_property": ["r²SCAN+U single point with electric field gradients (24 atoms, 180 k-points, spin-polarised): 64 s on 16 vCPUs (Intel Xeon)."]}}